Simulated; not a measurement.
{"formula": "La2YRh9", "space_group": "R-3m", "property": "orbital make-up of the electronic states", "method": {"name": "r²SCAN, with Löwdin's projections of the states", "program": "our DFT code", "known_error": "In our tests on 61 crystals, our DFT code and VASP agreed within 0.05 eV on a centre and 1 point on a share nine times in ten, but another choice of orbitals often changes a share by 10 to 60% of itself, and typically moves a centre by 0.1 eV, or by 0.3 for an early metal's d and 0.7 for a metal's p."}, "notes": ["Our DFT code projects the states on free atoms' orbitals, made orthogonal by Löwdin's method, and our own script averages over energy, so counts and shares are approximate.", "A shell's centre is the mean energy of the middle 80% of its filled states, over all its element's atoms, and its marks are the means around their 10% and 90% points. Its count includes its share of the bonds, so a formally empty shell has one too.", "Energies are from the Fermi level, and states are counted down to −12 eV, or −17 for La 5d and Y 4d. A shell may have gaps between its marks, so its centre is a mean and needn't be a level. Weight in a distant band can pull a mark far out, and the centre too.", "Densities of states are of both spins, and are converged to about 5%, except beside narrow peaks and in dips. Those at the Fermi level are averaged over about 0.1 eV, so beside a steep edge they take in its tail.", "The rest of the states lies in shells that aren't named, such as most elements' outer s, or in no orbital, as between the atoms. Most metals' empty p shells aren't projected on, so their neighbours' counts and shares take in part of that weight.", "The d shells of La and Y are wide enough to take in part of the neighbours' states, so their weight in the filled states and at the Fermi level can be too high.", "The f shell of La is empty in the free atom, so its count is mixed in from other states, and its weight in the filled states and at the Fermi level depends much on the projection."], "structure": {"cell": {"a": 5.266, "c": 26.661}, "sites": [["La", "6c", 0, 0, 0.1383], ["Y", "3a", 0, 0, 0], ["Rh", "3b", 0, 0, 0.5], ["Rh", "6c", 0, 0, 0.3324], ["Rh", "18h", 0.1659, 0.8341, 0.4131]], "relaxed_in": "r²SCAN", "starting_structure": "a calculated one from the Alexandria database"}, "values": {"filled_shells": {"La 5d": {"electrons_per_atom": 2.2, "centre_eV": -2.44, "lower_mark_eV": -4.5, "upper_mark_eV": -0.7}, "La 4f": {"electrons_per_atom": 0.2, "centre_eV": -1.68, "lower_mark_eV": -3.7, "upper_mark_eV": -0.4}, "Y 4d": {"electrons_per_atom": 1.8, "centre_eV": -2.56, "lower_mark_eV": -4.5, "upper_mark_eV": -0.5}, "Rh 4d": {"electrons_per_atom": 8.2, "centre_eV": -2.48, "lower_mark_eV": -4.5, "upper_mark_eV": -0.6}}, "states_at_the_fermi_level_per_eV_per_atom": 0.99, "mean_states_per_eV_per_atom_in_ranges_from_the_fermi_level": {"−1.5 to 0 eV": 1.49, "−0.3 to 0 eV": 1.03, "0 to 0.3 eV": 0.74, "0 to 1.5 eV": 0.66}, "shares_at_the_fermi_level_percent": {"Rh 4d": 82, "La 5d": 5, "Y 4d": 4, "La 4f": 1, "the rest": 9}, "states_at_the_fermi_level_per_eV_per_atom_of_its_element": {"La 5d": 0.28, "La 4f": 0.049, "Y 4d": 0.42, "Rh 4d": 1.08}}, "ground_state": {"method": "r²SCAN", "program": "our DFT code", "energy_above_hull_meV_per_atom": 32, "magnetic_order": "none"}, "notes_on_the_results": {"notes": ["Within 1.5 eV of the Fermi level the density of states, per eV and atom and averaged over about 0.1 eV, is highest (1.76) at −0.85 eV. Within 1.5 eV of the Fermi level it is lowest (0.46) at the upper end of that range."]}, "run_times": {"this_property": ["Our DFT code, r²SCAN single point with density of states (12 atoms, 8×8×8 k-mesh, 15×15×15 k-mesh for the density of states): 58 s on 16 vCPUs (AMD EPYC)."]}}